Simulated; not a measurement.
{"formula": "PtS2", "space_group": "P6_3mc", "property": "band gap", "method": {"name": "HSE06, without phonons or spin–orbit coupling, but for the values that name the coupling", "program": "dft", "known_error": "In our tests on nine compounds of Pd, Pt or Ir without moments, none an oxide, fluoride or chloride, HSE06 missed the measured gap by 0.3 eV on average, either way."}, "notes": ["HSE06's band edges were sought on its k-mesh, at points where the ground state's bands lie at or near their edges, and where its own levels pointed to a narrower gap. So a place that symmetry doesn't fix is usually taken from those bands, and is only rough.", "The change that spin–orbit coupling makes to the gap is from HSE06 made self-consistent with it.", "Coordinates of k are in the reciprocal axes of the conventional cell."], "values": {"band_gap_eV": 1.56, "gap_type": "indirect", "valence_top_at": "near k = (0.09, 0, 0)", "conduction_bottom_at": "near k = (0.26, 0, 0)", "least_direct_gap_eV": 1.91, "least_direct_gap_at": "near k = (0.24, 0, 0)", "band_gap_with_spin_orbit_eV": 1.63, "least_direct_gap_with_spin_orbit_eV": 1.95}, "measured": ["Measured on PtS2 (P-3m1): band gap 0.95 eV (layer-type structure).", "Measured on PtS2 (P-3m1): band gap 0.95 eV."], "structure": {"cell": {"a": 3.538, "c": 10.69}, "sites": [["Pt", "2b", "1/3", "2/3", 0], ["S", "2a", 0, 0, 0.1159], ["S", "2b", "1/3", "2/3", 0.3845]], "relaxed_in": "r²SCAN+rVV10", "starting_structure": "a calculated one from the Open Quantum Materials Database"}, "ground_state": {"method": "r²SCAN+rVV10", "program": "dft", "energy_above_hull_meV_per_atom": 0, "band_gap_eV": 1.09, "band_gap_with_spin_orbit_eV": 1.13, "magnetic_order": "none"}, "run_times": {"this_property": ["HSE06 single point with band energies, 2 runs (6 atoms, bands at 4 k-points): 12 s (50 k-points) and 21 s (192 k-points) on 16 vCPUs (AMD EPYC).", "HSE06+SOC single point with band energies (6 atoms, 50 k-points, bands at 4 k-points): 45 s on 16 vCPUs (AMD EPYC).", "Together these used 21 vCPU-minutes."]}}